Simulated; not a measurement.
{"material": "amorphous Ti₇₄Nb₂₀Ta₆ oxide", "nominal_atomic_percent": {"Nb": 6.39, "O": 68.05, "Ta": 1.92, "Ti": 23.64}, "how_its_cells_were_made": "The learned potential PET-MAD-S 1.6 cooled 6 melts of about 98 atoms (starting temperature 2700 to 3400 K) at 59 to 74 K/ps, with its pressure corrected to DFT's, to 45% of their starting temperature, and then to 300 K in a few ps. VASP, in r²SCAN+rVV10 without spin, then relaxed each glass's atoms and volume at 0 K. Springs kept the hot anions from pairing. So fast a quench leaves more disorder than a real glass has, and the composition may really crystallise or unmix.", "cell": "Number 1 of 6. One cell's values scatter about the glass's.", "atoms_in_the_cell": {"Nb": 6, "O": 68, "Ta": 2, "Ti": 24}, "structure": {"method": "A learned potential's quench, last relaxed in r²SCAN+rVV10 by our DFT code.", "cubic_cell_side_angstrom": 10.547, "positions_angstrom": {"Nb": [[2.76, 1.96, 1.68], [9.81, 1.92, 7.06], [4.78, 5.45, 1.37], [7.51, 7.6, 0.12], [6.74, 5.41, 7.81], [3.25, 4.98, 8.9]], "O": [[4.51, 9.17, 9.79], [7.79, 10.53, 2.82], [1.08, 2.64, 6.45], [2.68, 4.94, 4.36], [4.57, 3.61, 8.94], [6.98, 7.53, 3.77], [3.12, 8.49, 7.84], [6.69, 1.45, 0.9], [8.36, 8.08, 1.88], [9.21, 7.08, 5.19], [4.05, 1.23, 4.75], [0.08, 7.98, 7.31], [5.65, 9.32, 6.92], [8.82, 3.48, 6.31], [0.85, 4.4, 1.35], [2.33, 0.4, 2.73], [9.17, 10.47, 0.07], [6.26, 4.19, 1.01], [5.09, 6.3, 8.4], [6.92, 1.74, 5.05], [9.15, 2.82, 0.51], [7.9, 9.37, 5.83], [7.35, 3.59, 9.02], [7.69, 1.27, 7.51], [3.4, 0.58, 0.19], [5.58, 3.47, 3.79], [0.42, 5.36, 6.97], [2.93, 8.7, 3.71], [9.72, 1.84, 4.68], [4.69, 6.01, 3.08], [7.37, 5.86, 9.69], [1.36, 1.95, 0.46], [8.34, 5.61, 1.53], [6.76, 9.38, 0.63], [10.0, 0.08, 6.79], [9.47, 7.65, 9.92], [8.32, 4.89, 4.2], [1.66, 0.44, 5.24], [2.19, 6.59, 2.62], [4.66, 1.23, 2.21], [1.18, 9.61, 9.53], [2.9, 5.58, 7.09], [1.65, 2.72, 3.19], [10.41, 6.59, 3.02], [6.74, 6.61, 6.38], [8.68, 5.8, 7.57], [6.87, 8.22, 8.98], [4.9, 9.39, 2.06], [0.28, 4.56, 4.67], [7.84, 2.66, 2.69], [2.79, 0.75, 7.92], [5.23, 1.43, 6.86], [1.84, 3.88, 9.2], [3.42, 3.25, 6.12], [0.01, 9.23, 4.31], [4.54, 7.38, 5.42], [5.71, 9.7, 4.34], [5.92, 6.9, 0.93], [3.94, 3.53, 1.59], [9.83, 4.92, 9.8], [10.23, 2.31, 8.75], [6.07, 3.9, 6.78], [0.71, 8.84, 1.62], [10.23, 0.91, 2.34], [3.49, 5.84, 0.04], [1.48, 6.54, 8.94], [1.76, 7.21, 5.31], [5.6, 0.95, 9.4]], "Ta": [[6.02, 2.38, 8.37], [8.62, 1.12, 1.45]], "Ti": [[9.73, 8.93, 5.92], [8.27, 2.93, 4.48], [8.14, 4.43, 0.14], [3.33, 6.75, 4.24], [6.77, 9.1, 2.62], [2.88, 10.07, 9.2], [4.02, 10.2, 3.51], [10.4, 9.14, 0.07], [8.56, 6.53, 3.17], [1.75, 4.39, 5.93], [2.71, 1.46, 6.25], [5.15, 8.25, 8.34], [0.76, 1.2, 3.8], [6.78, 0.29, 6.27], [5.26, 0.08, 0.53], [9.41, 5.38, 5.81], [10.24, 6.33, 8.66], [1.08, 8.14, 3.21], [6.21, 8.08, 5.41], [5.09, 2.74, 5.35], [1.88, 7.33, 7.15], [0.4, 3.37, 10.36], [1.17, 5.06, 3.0], [5.93, 2.71, 2.13]]}}, "density": {"method": "The volume that VASP's r²SCAN+rVV10 gave after the learned potential's quench.", "known_error": "It was 4% from the measured density (root mean square) in 45 oxide glasses and dense films.", "g_per_cm3": 4.47}, "thermal_conductivity": {"method": "Calculated by the harmonic theory of Allen and Feldman, in r²SCAN+rVV10 without spin, by our plane-wave PAW DFT code. That relaxed the cell's atoms again at its volume, to 0.003 eV/Å, and found its force constants by perturbation theory, at 500 eV and Γ. They were interpolated to 4×4×4 wavevectors, with the long-ranged forces of the Born charges. A mode's diffusivity sums its couplings to the others by the heat flux, and we gave that sum's delta function a Gaussian's standard deviation of 1.2 meV, which is four spacings of the lower half of the modes. The modes have Bose–Einstein statistics, and the structure is frozen at every temperature. Anharmonicity, the long free paths of sound waves, any electrons' heat and a film's interfaces are left out.", "known_error": "It usually reads low, and it failed its check on films. For about 55 bulk oxide glasses at room temperature, it gave a median 0.8 of the measured value, and 0.65 to 1.1 for eight in ten. About a quarter of those were measured as diffusivities, which we multiplied by our own heat capacities. For 19 oxide and nitride films the median was 0.8 too, but that range was 0.5 to 1.6, and it predicted the changes between one laboratory's films no better than assuming none. In–Zn and In–Ga–Zn oxides read 0.45 to 0.75, and no oxide of Hf or Zr could be checked. Other temperatures are nearly unchecked, and the cold values can be much lower still, as Si₃N₄'s was at 100 K.", "at_300_k_w_per_m_k": 1.07, "along_x_y_and_z_at_300_k_w_per_m_k": [1.09, 1.05, 1.08], "by_temperature_w_per_m_k": {"100 K": 0.458, "150 K": 0.688, "200 K": 0.859, "250 K": 0.982, "300 K": 1.07, "400 K": 1.19, "500 K": 1.25, "600 K": 1.29}}, "dielectric_response": {"method": "Perturbation theory in r²SCAN+rVV10 by our DFT code, on a shifted 2×2×2 mesh, with the ions' part from the harmonic modes at Γ. One soft mode can dominate that part in a cell.", "known_error": "These weren't themselves checked against measurements. In 356 oxide cells both constants were a median 2% above those of a method in VASP, whose static constant erred by about 25% against measured oxides. That one was 1.6 to 1.8 times too high for five of nine films with much La or Zr, and only 0.4 to 0.6 of the four highest measured constants, those of Nb₂O₅, SrTa₂O₆, LaLuO₃ and a bismuth borate.", "electronic_dielectric_constant": 5.6, "static_dielectric_constant": 39.7, "mean_born_charges_e": {"Nb": 6.56, "O": -2.73, "Ta": 7.02, "Ti": 5.5}}, "run_times": ["r²SCAN+rVV10 relaxation, perturbation theory with a field and Allen–Feldman sums in our DFT code (100 atoms): 622 s on 16 vCPUs (AMD EPYC)."]}